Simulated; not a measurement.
{"formula": "Ni2GaAl4", "space_group": "R-3m", "property": "orbital make-up of the electronic states", "method": {"name": "r²SCAN, with Löwdin's projections of the states", "program": "our DFT code", "known_error": "In our tests on 61 crystals, our DFT code and VASP agreed within 0.05 eV on a centre and 1 point on a share nine times in ten, but another choice of orbitals often changes a share by 10 to 60% of itself, and typically moves a centre by 0.1 eV, or by 0.3 for an early metal's d and 0.7 for a metal's p."}, "notes": ["Our DFT code projects the states on free atoms' orbitals, made orthogonal by Löwdin's method, and our own script averages over energy, so counts and shares are approximate.", "A shell's centre is the mean energy of the middle 80% of its filled states, over all its element's atoms, and its marks are the means around their 10% and 90% points. Its count includes its share of the bonds, so a formally empty shell has one too.", "Energies are from the Fermi level, and states are counted down to −12 eV, or −17 for Ga 4s, Ga 4p and Al 3p. A shell may have gaps between its marks, so its centre is a mean and needn't be a level. Weight in a distant band can pull a mark far out, and the centre too.", "Densities of states are of both spins, and are converged to about 5%, except beside narrow peaks and in dips. Those at the Fermi level are averaged over about 0.1 eV, so beside a steep edge they take in its tail.", "The rest of the states lies in shells that aren't named, such as most elements' outer s, or in no orbital, as between the atoms. Most metals' empty p shells aren't projected on, so their neighbours' counts and shares take in part of that weight."], "values": {"filled_shells": {"Ni 3d": {"electrons_per_atom": 8.9, "centre_eV": -2.42, "lower_mark_eV": -3.6, "upper_mark_eV": -1.3}, "Ga 4s": {"electrons_per_atom": 1.1, "centre_eV": -6.43, "lower_mark_eV": -9.1, "upper_mark_eV": -2.8}, "Ga 4p": {"electrons_per_atom": 2.2, "centre_eV": -3.03, "lower_mark_eV": -7.1, "upper_mark_eV": -0.4}, "Al 3p": {"electrons_per_atom": 2.1, "centre_eV": -3.54, "lower_mark_eV": -7.8, "upper_mark_eV": -0.6}}, "states_at_the_fermi_level_per_eV_per_atom": 0.41, "mean_states_per_eV_per_atom_in_ranges_from_the_fermi_level": {"−1.5 to 0 eV": 0.53, "−0.3 to 0 eV": 0.45, "0 to 0.3 eV": 0.37, "0 to 1.5 eV": 0.28}, "shares_at_the_fermi_level_percent": {"Al 3p": 49, "Ni 3d": 21, "Ga 4p": 16, "Ga 4s": 1, "the rest": 12}, "states_at_the_fermi_level_per_eV_per_atom_of_its_element": {"Ni 3d": 0.3, "Ga 4s": 0.042, "Ga 4p": 0.47, "Al 3p": 0.35}}, "structure": {"cell": {"a": 3.951, "c": 24.322}, "sites": [["Ni", "6c", 0, 0, 0.0968], ["Ga", "3a", 0, 0, 0], ["Al", "6c", 0, 0, 0.1979], ["Al", "6c", 0, 0, 0.4006]], "relaxed_in": "r²SCAN", "starting_structure": "a calculated one from the Alexandria database"}, "ground_state": {"method": "r²SCAN", "program": "our DFT code", "energy_above_hull_meV_per_atom": 102, "magnetic_order": "none"}, "notes_on_the_results": {"notes": ["Within 1.5 eV of the Fermi level the density of states, per eV and atom and averaged over about 0.1 eV, is highest (0.66) at −0.75 eV. Within 1.5 eV of the Fermi level it is lowest (0.19) at the upper end of that range."]}, "run_times": {"this_property": ["Our DFT code, r²SCAN single point with density of states (7 atoms, 11×11×11 k-mesh, 19×19×19 k-mesh for the density of states): 14 s on 16 vCPUs (AMD EPYC)."]}}